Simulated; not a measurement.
{"formula": "Ba2ZrNbO6", "space_group": "Fm-3m", "property": "relaxed structure and formation energy", "method": {"name": "r²SCAN", "program": "dft", "known_error": "On oxides and halides in our tests, it missed measured formation enthalpies by 0.07 eV per atom and volumes by 1% on average. Its competing phases and elements may have used any of our builds. Put on one zero, their energies agreed within 0.13 meV per atom in nine of ten, but about one magnetic run in fifty ended in another state."}, "notes": ["A learned potential took the relaxation's first steps, and DFT finished it. No distortion of lower symmetry was looked for, except any that an order of spins or orbitals brings, so the crystal may be unstable against one.", "The hull is built from a list of measured and predicted phases of these elements, in the same method. Most of those were relaxed by a learned potential and then loosely by DFT, which in a few left the potential's cell as it was.", "In our tests the cohesive energies of 22 transition metals missed by 0.4 eV per atom on average, and a compound carries its elements' errors in proportion.", "The states at the Fermi level are averaged over about 0.1 eV.", "The formation energy is relative to bcc Ba, ω-Zr (lower in r²SCAN than its usual form), bcc Nb and O₂ molecules.", "Our list of phases has no other structure of this formula, so none was compared."], "structure": {"cell": {"a": 8.303}, "sites": [["Ba", "8c", 0.25, 0.25, 0.25], ["Zr", "4a", 0, 0, 0], ["Nb", "4b", 0.5, 0.5, 0.5], ["O", "24e", 0.2548, 0, 0]], "relaxed_in": "r²SCAN", "before_relaxation": {"source": "a calculated one from the Alexandria database", "space_group": "Fm-3m", "cell": {"a": 8.407}, "sites": [["Ba", "8c", 0.25, 0.25, 0.25], ["Zr", "4a", 0, 0, 0], ["Nb", "4b", 0.5, 0.5, 0.5], ["O", "24e", 0.2544, 0, 0]]}}, "values": {"formation_energy_eV_per_atom": -3.336, "energy_above_hull_meV_per_atom": 19, "cohesive_energy_eV_per_atom": 6.66, "band_gap_eV": 0.0, "states_at_fermi_level_per_eV_per_atom": 0.23, "unenhanced_sommerfeld_coefficient_mJ_per_K2_per_mol_of_atoms": 0.53, "density_g_per_cm3": 6.44, "volume_Å3_per_atom": 14.31, "magnetic_order": "none", "dimensions_of_bonding": 3, "is_polar": false, "nearest_neighbours_Å": {"Nb–O": 2.04, "Zr–O": 2.12, "Ba–O": 2.94}, "neighbours": {"Ba": "12 O at 2.94 Å [BaO₁₂ cuboctahedron]", "Zr": "6 O at 2.12 Å [ZrO₆ octahedron]", "Nb": "6 O at 2.04 Å [NbO₆ octahedron]", "O": "1 Nb at 2.04 Å, 1 Zr at 2.12 Å (Nb–O–Zr 180°) and 4 Ba at 2.94 Å"}, "shortest_distances_of_other_pairs_Å": {"Ba–Zr": 3.6, "Ba–Nb": 3.6}, "lowest_mixture_of_other_formulas": [{"formula": "BaNbO3", "space_group": "Pm-3m", "share_of_atoms": 0.5, "formation_energy_eV_per_atom": -3.116, "structure_is_from": "the Materials Project"}, {"formula": "BaZrO3", "space_group": "Pm-3m", "share_of_atoms": 0.5, "formation_energy_eV_per_atom": -3.596, "structure_is_from": "the Materials Project"}], "energy_above_that_mixture_meV_per_atom": 19}, "notes_on_the_results": {"notes": ["Through its 12 O, Ba shares faces with 6 Ba, 4 Zr and 4 Nb, and corners with 12 Ba. Through its 6 O, Zr shares faces with 8 Ba, and corners with 6 Nb. Through its 6 O, Nb shares faces with 8 Ba, and corners with 6 Zr.", "No lower state came from starting with parallel or opposed spins. The first, coarse run had moments, which died in the relaxation."]}, "run_times": {"relaxation_and_ground_state": ["The learned potential PET-MAD, first guess at the structure, which DFT may not use (10 atoms): 13 s on 4 vCPUs (AMD EPYC).", "r²SCAN single point, 12 runs: from 5 s (10 atoms, 5×5×5 k-mesh, light settings) to 24 s (20 atoms, 64 k-points, spin-polarised, light settings) on 4 vCPUs (AMD EPYC), summing to 2.1 min.", "r²SCAN relaxation, 2 runs (10 atoms, 7×7×7 k-mesh, spin-polarised, 4 steps): 7 to 15 s each on 16 vCPUs.", "r²SCAN single point with band energies (10 atoms, 7×7×7 k-mesh, bands at 68 k-points): 11 s on 4 vCPUs (AMD EPYC).", "Together these used 16 vCPU-minutes."]}}